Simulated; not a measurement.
{"series": "Reduction of M(V) with 2 × fluoride, at a net charge of 0, to M(IV), with a proton for each electron", "what_changes": "the element M", "about": "These values are gathered from the members' own records, and the series may have further members that aren't given here. A pair of members is compared in the methods that have both. The methods disagree on it if two put it in opposite orders, each by more than any stated margin, and it's otherwise too close to tell if one is within that margin. Signs are counted likewise. A percentage is null where the mean size is within the margin. Agreement between methods doesn't show that they're right.", "quantities": [{"quantity": "standard potential against the hydrogen electrode, in V, with 12 outer waters", "methods_and_checks": ["Single points in def2-TZVPD and SMD water, with any CCSD(T) in a local approximation (DLPNO) and near its basis limit, on B3LYP-D4's structures and vibrations of the lowest forms that a learned potential proposed, at 25 °C. Any CCSD(T) has ωB97M-V's outer waters. All methods share their arrangements, which scatter by about 6 kJ/mol a solute, so small differences between members may be chance. Against 76 potentials that were measured, or follow from measured constants, ωB97M-V's values with 12 outer waters were 0.20 V off on average (34% of their mean size), with a mean error of +0.12. The other methods' average misses were: PBE0-D3(BJ) 0.19, r²SCAN-D4 0.31, CCSD(T) 0.08 (on 12). Between like-charged cases that differ only in the ion or the ligand, the 104 changes were off by 35% of their measured mean size, and 96% of the 83 of 0.2 V or more had the right sign. Within one oxidation state, the 46 changes were off by 14% of their measured mean size, and 100% of the 35 of 0.2 V or more had the right sign. The check of ωB97M-V, whose marks were 0.3 V, 50% and 85%, was passed."], "members": [{"member": "V", "note": "[VOF₂(OH)(H₂O)₂] + H⁺ + e⁻ ⇌ [VOF₂(H₂O)₃]. Its record lists a doubt.", "ωB97M-V": 1.4, "PBE0-D3(BJ)": 1.25, "r²SCAN-D4": 0.61}, {"member": "Mo", "note": "[MoOF₂(OH)(H₂O)₂] + H⁺ + e⁻ ⇌ [MoF₂(OH)₂(H₂O)₂]. Its record lists a doubt.", "ωB97M-V": -0.18, "PBE0-D3(BJ)": -0.29, "r²SCAN-D4": -0.57}, {"member": "W", "note": "[WOF₂(OH)(H₂O)₂] + H⁺ + e⁻ ⇌ [WF₂(OH)₂(H₂O)₂].", "ωB97M-V": -0.77, "PBE0-D3(BJ)": -0.77, "r²SCAN-D4": -1.02}], "agreement": {"margin": 0.05, "all methods": {"on_each_member's_sign": {"agree": 3, "disagree": 0}, "on_each_pair's_order": {"agree": 3, "disagree": 0}}, "PBE0-D3(BJ) against ωB97M-V": {"on_each_member's_sign": {"agree": 3, "disagree": 0}, "on_each_pair's_order": {"agree": 3, "disagree": 0}, "mean_difference": -0.0867, "mean_absolute_difference_as_percent_of_the_mean_size": 11.1, "mean_absolute_difference_in_changes_between_members_as_percent_of_their_mean_size": 6.9}, "r²SCAN-D4 against ωB97M-V": {"on_each_member's_sign": {"agree": 3, "disagree": 0}, "on_each_pair's_order": {"agree": 3, "disagree": 0}, "mean_difference": -0.477, "mean_absolute_difference_as_percent_of_the_mean_size": 60.9, "mean_absolute_difference_in_changes_between_members_as_percent_of_their_mean_size": 24.9}}}, {"quantity": "standard potential against the hydrogen electrode, in V, with no outer waters", "methods_and_checks": ["Single points in def2-TZVPD and SMD water, with any CCSD(T) in a local approximation (DLPNO) and near its basis limit, on B3LYP-D4's structures and vibrations of the lowest forms that a learned potential proposed, at 25 °C. Each species' form was chosen by ωB97M-V, allowing for outer waters, and so needn't be its lowest without them, or in another method. Against 76 potentials that were measured, or follow from measured constants, ωB97M-V's values with no outer waters were 0.47 V off on average (83% of their mean size), with a mean error of +0.43. The other methods' average misses were: PBE0-D3(BJ) 0.36, r²SCAN-D4 0.27, LC-ωPBE-D3(BJ) 0.44, CCSD(T) 0.29 (on 12). Between like-charged cases that differ only in the ion or the ligand, the 104 changes were off by 29% of their measured mean size, and 99% of the 83 of 0.2 V or more had the right sign. Within one oxidation state, the 46 changes were off by 18% of their measured mean size, and 100% of the 35 of 0.2 V or more had the right sign. The check of ωB97M-V, whose marks were 0.3 V, 50% and 85%, was missed."], "members": [{"member": "V", "note": "[VOF₂(OH)(H₂O)₂] + H⁺ + e⁻ ⇌ [VOF₂(H₂O)₃]. Its record lists a doubt.", "ωB97M-V": 1.17, "PBE0-D3(BJ)": 0.98, "r²SCAN-D4": 0.36, "LC-ωPBE-D3(BJ)": 1.17}, {"member": "Mo", "note": "[MoOF₂(OH)(H₂O)₂] + H⁺ + e⁻ ⇌ [MoF₂(OH)₂(H₂O)₂]. Its record lists a doubt.", "ωB97M-V": -0.13, "PBE0-D3(BJ)": -0.21, "r²SCAN-D4": -0.48, "LC-ωPBE-D3(BJ)": -0.07}, {"member": "W", "note": "[WOF₂(OH)(H₂O)₂] + H⁺ + e⁻ ⇌ [WF₂(OH)₂(H₂O)₂].", "ωB97M-V": -0.72, "PBE0-D3(BJ)": -0.78, "r²SCAN-D4": -1.0, "LC-ωPBE-D3(BJ)": -0.66}], "agreement": {"margin": 0.05, "all methods": {"on_each_member's_sign": {"agree": 3, "disagree": 0}, "on_each_pair's_order": {"agree": 3, "disagree": 0}}, "PBE0-D3(BJ) against ωB97M-V": {"on_each_member's_sign": {"agree": 3, "disagree": 0}, "on_each_pair's_order": {"agree": 3, "disagree": 0}, "mean_difference": -0.11, "mean_absolute_difference_as_percent_of_the_mean_size": 16.3, "mean_absolute_difference_in_changes_between_members_as_percent_of_their_mean_size": 6.9}, "r²SCAN-D4 against ωB97M-V": {"on_each_member's_sign": {"agree": 3, "disagree": 0}, "on_each_pair's_order": {"agree": 3, "disagree": 0}, "mean_difference": -0.48, "mean_absolute_difference_as_percent_of_the_mean_size": 71.3, "mean_absolute_difference_in_changes_between_members_as_percent_of_their_mean_size": 28.0}, "LC-ωPBE-D3(BJ) against ωB97M-V": {"on_each_member's_sign": {"agree": 3, "disagree": 0}, "on_each_pair's_order": {"agree": 3, "disagree": 0}, "mean_difference": 0.04, "mean_absolute_difference_as_percent_of_the_mean_size": 5.9, "mean_absolute_difference_in_changes_between_members_as_percent_of_their_mean_size": 3.2}}}]}